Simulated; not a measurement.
{"formula": "NiTiMoO6", "space_group": "P4_2nm", "property": "magnetic ground state among collinear orders", "method": {"name": "r²SCAN+U (U = 2.4 eV on Ni, 1.4 eV on Ti and 2.7 eV on Mo)", "program": "dft", "known_error": "On oxides and halides with a U in our tests, it told rightly whether a magnet has a net moment or is an antiferromagnet in 158 of 184, missed measured ordered moments by 0.3 μB on average, and gave an order to 10 of 11 that really have none. Its competing phases and elements may have used one too. Put on one zero, their energies agreed within 0.13 meV per atom in nine of ten, but about one magnetic run in fifty ended in another state."}, "notes": ["The moments are spins alone, and a site's is that within a sphere whose radius is about 0.4 of its atom's shortest bond.", "In our tests on oxides of divalent Mn or Ni, the gap in r²SCAN with a U was mostly too narrow, by up to 1.8 eV."], "caution": "Some of these results are doubtful; see the notes after them.", "values": {"magnetic_order": "antiferromagnetic", "kind_of_order_is_decided_in_this_method": true, "net_moment_μB_per_formula_unit": 0.0, "site_moments_μB": {"Ni": [1.68, -1.68]}, "list_of_orders": [{"order": "the ground state's order (spins opposed in half of the Ni–Ni pairs at 4.65 Å and half at 5.51 Å)", "energy_meV_per_magnetic_atom": -4.2}, {"order": "parallel spins", "energy_meV_per_magnetic_atom": 0}, {"order": "spins opposed in none of the Ni–Ni pairs at 4.65 Å and half at 5.51 Å", "energy_meV_per_magnetic_atom": 0.4}, {"order": "spins opposed in all of the Ni–Ni pairs at 4.65 Å and half at 5.51 Å", "energy_meV_per_magnetic_atom": 0.5}]}, "structure": {"cell": {"a": 4.645, "c": 8.86}, "sites": [["Ni", "2a", 0, 0, 0], ["Ti", "2a", 0, 0, 0.3286], ["Mo", "2a", 0, 0, 0.6661], ["O", "4c", 0.189, 0.189, 0.5027], ["O", "4c", 0.2018, 0.2018, 0.82], ["O", "4c", 0.2061, 0.2061, 0.1729]], "relaxed_in": "r²SCAN+U (U = 2.4 eV on Ni, 1.4 eV on Ti and 2.7 eV on Mo)", "starting_structure": "a calculated one from the Alexandria database"}, "ground_state": {"method": "r²SCAN+U", "program": "dft", "energy_above_hull_meV_per_atom": 57}, "notes_on_the_results": {"notes": ["By their coarse meshes of k-points, the list's energies can be several meV off.", "Spins are opposed in half of the Ni–Ni pairs at 4.65 Å and in half at 5.51 Å. The spins form (100) layers 2.3 Å apart, two up and two down.", "This is the lowest state found from eight collinear starts. The list's distances and energies, per Ni, are from rougher runs with fewer k-points, on the structure relaxed from parallel spins. With the full k-points, and relaxed only where that promised a gain, this state lies 4.1 meV per Ni below parallel spins. Relaxing this order promised next to no gain, so its structure is the one to which the parallel start relaxed. The list leaves out further states, from +0.9 up."]}}